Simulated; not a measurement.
{"formula": "Sr3Ni4Ir2", "space_group": "C2/m", "property": "magnetic moments under pressure", "method": {"name": "r²SCAN, from cells of slightly less and more volume with the shape and atoms relaxed, at 0 K", "program": "dft", "known_error": "In our tests of r²SCAN on three strongly magnetic metals, the net moment's fall with pressure was within 12% of the measured one in two of them, but three times too small in YFe₂, and in 29 crystals whose d ln m/d ln V was 1 or more, another meta-GGA found no magnetic order in half, and typically differed by a factor of two in the rest."}, "notes": ["The values leave out spin–orbit coupling."], "caution": "The crystal's structure or ground state is in some doubt; see the notes after the results.", "structure": {"cell": {"a": 10.621, "b": 4.224, "c": 8.307, "beta": 104.82}, "sites": [["Sr", "2a", 0, 0, 0], ["Sr", "4i", 0.3729, 0, 0.6225], ["Ni", "4i", 0.0889, 0, 0.6445], ["Ni", "4i", 0.2445, 0, 0.9168], ["Ir", "4i", 0.3291, 0, 0.2229]], "relaxed_in": "r²SCAN", "starting_structure": "a calculated one from the Alexandria database"}, "values": {"log_moment_slope_with_log_volume": 5.4, "hydrostatic_bulk_modulus_GPa": 70.7}, "ground_state": {"method": "r²SCAN", "program": "dft", "energy_above_hull_meV_per_atom": 33, "magnetic_order": "antiferromagnetic", "kind_of_order_is_decided_in_this_method": false}, "notes_on_the_results": {"notes": ["With 2% less and more volume (steps of 0.02 in ln V), and the shape and atoms relaxed, in the same magnetic order, the pressure changes by +1.52 and −1.31 GPa, which is a bulk modulus of 70.7 GPa. Each 1% of volume changes a by 0.44%, b by 0.14% and c by 0.37%, and the angles too.", "The integral of the spin density's size, which is 0.25 μB per atom, changes by −11.67% when squeezed and by +9.94% when stretched, so d ln m/d ln V is 5.40.", "The remaining notes are on the crystal's structure and ground state.", "The magnetic order is undecided, since the lowest states are too close to rank with confidence. DFT often gives a metal weak moments that the real one lacks, so this one's may not be real."]}, "run_times": {"this_property": ["r²SCAN relaxation in a fixed cell, 9 runs (18 atoms, 240 k-points, spin-polarised): from 43 s to 2.4 min (both of those: 3 steps) on 16 vCPUs, summing to 12 min."]}}